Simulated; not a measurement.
{"formula": "Cu2ZnIn2S5", "space_group": "Cm", "property": "phonon spectrum", "method": {"name": "harmonic phonons by finite displacements in r²SCAN", "program": "The DFT code for the forces and phonopy 4.13 for the dynamical matrices, with our own scripts for the force constants, their interpolation and the sums", "known_error": "In our tests of r²SCAN on insulators without moments, the highest optical frequency at Γ, without any longitudinal shift, was typically 1.3% from the measured one (91 crystals) and the entropy at 298 K 1.2% (62), with nine in ten within about 6 and 4%, but one soft polar mode was 30% too low. Those tests had phonopy's usual interpolation, and not this one, which hasn't been tested against measurement. It's least sure for the softest sound waves, which it can make too stiff or too soft, and so for the displacements, above all in layers, chains or molecules."}, "notes": ["The force constants are from frozen waves at 6 distinct wavevectors, on a superlattice that is at least 7 Å across.", "The LO–TO splitting is from Born charges and ε∞ found by perturbation theory with r²SCAN.", "On a superlattice under 10 Å across the displacements may be off by 5% or more, since it has few of the long waves on which they rest.", "The sums over the modes are given whether or not the crystal survives to each temperature, and leave out anharmonicity and thermal expansion.", "An instability between the calculated wavevectors could be missed, as could a weak one to a uniform strain.", "The Debye temperature is that of a Debye spectrum with the same mean frequency, and can lie far from the usual one, which rests on the sound waves.", "Wavevectors q are in the reciprocal axes of the conventional cell.", "The remaining notes are on the crystal's structure and ground state.", "r²SCAN puts Cu's and Ag's filled d levels too high, so such a compound's gap is typically 0.6 to 1.1 eV too narrow, and can close."], "structure": {"cell": {"a": 20.263, "b": 3.91, "c": 5.477, "beta": 105.68}, "sites": [["Cu", "2a", 0, 0, 0], ["Cu", "2a", 0.1998, 0, 0.2017], ["Zn", "2a", 0.4062, 0, 0.4154], ["In", "2a", 0.5965, 0, 0.6031], ["In", "2a", 0.8025, 0, 0.8183], ["S", "2a", 0.1005, 0, 0.3269], ["S", "2a", 0.3004, 0, 0.5311], ["S", "2a", 0.4963, 0, 0.7749], ["S", "2a", 0.7001, 0, 0.98], ["S", "2a", 0.9073, 0, 0.1755]], "relaxed_in": "r²SCAN", "starting_structure": "a calculated one from the Materials Project"}, "values": {"has_imaginary_modes": false, "highest_frequency_cm-1": 353, "optical_frequencies_at_gamma_cm-1": [51, 56, 67, 77, 77, 77, 85, 92, 123, 133, 141, 156, 234, 236, 245, 251, 271, 272, 282, 293, 296, 301, 303, 309, 328, 332, 351], "frequencies_at_zone_boundary_cm-1": {"q = (1, 0, 0)": [30, 31, 46, 47, 64, 65, 72, 77, 77, 83, 93, 96, 139, 144, 156, 238, 243, 245, 257, 272, 274, 283, 292, 295, 302, 305, 313, 335, 341, 353], "q = (1, 0, 1/2)": [51, 54, 58, 60, 62, 63, 65, 69, 70, 72, 113, 123, 129, 147, 151, 244, 248, 251, 252, 257, 271, 283, 287, 297, 297, 309, 318, 330, 337, 343], "q = (0, 0, 1/2)": [51, 54, 56, 58, 64, 64, 67, 70, 70, 71, 114, 121, 132, 142, 153, 244, 244, 251, 253, 261, 271, 284, 287, 292, 297, 311, 320, 330, 336, 342], "q = (1/2, 1/2, 1/2)": [55, 58, 68, 69, 77, 78, 82, 87, 94, 102, 142, 145, 148, 155, 161, 244, 258, 262, 273, 282, 286, 290, 308, 310, 313, 314, 324, 326, 329, 344], "q = (1/2, 1/2, 0)": [63, 68, 70, 72, 76, 80, 84, 85, 89, 95, 140, 142, 147, 160, 163, 248, 260, 265, 284, 286, 289, 291, 298, 307, 312, 313, 322, 328, 329, 346]}, "dispersion_cm-1": {"(ζ, 0, 0)": {"ζ = 0": [0, 0, 0, 51, 56, 67, 77, 77, 77, 86, 92, 123, 133, 141, 156, 236, 245, 247, 258, 271, 272, 283, 293, 296, 301, 303, 313, 332, 346, 351], "ζ = 1/2*": [16, 25, 43, 43, 61, 64, 67, 77, 78, 87, 95, 110, 138, 143, 156, 237, 244, 246, 257, 271, 274, 283, 293, 295, 301, 304, 313, 333, 343, 352], "ζ = 1": [30, 31, 46, 47, 64, 65, 72, 77, 77, 83, 93, 96, 139, 144, 156, 238, 243, 245, 257, 272, 274, 283, 292, 295, 302, 305, 313, 335, 341, 353]}, "(0, ζ, 0)": {"ζ = 0": [0, 0, 0, 51, 56, 69, 77, 77, 77, 85, 92, 123, 133, 141, 156, 234, 244, 251, 254, 271, 278, 282, 294, 296, 303, 309, 323, 328, 332, 351], "ζ = 1/2*": [60, 69, 70, 74, 76, 80, 84, 85, 88, 95, 140, 142, 146, 160, 163, 248, 260, 265, 283, 286, 289, 291, 298, 307, 312, 313, 322, 328, 329, 346], "ζ = 1": [30, 31, 46, 47, 64, 65, 72, 77, 77, 83, 93, 96, 139, 144, 156, 238, 243, 245, 257, 272, 274, 283, 292, 295, 302, 305, 313, 335, 341, 353]}, "(0, 0, ζ)": {"ζ = 0": [0, 0, 0, 51, 56, 67, 77, 77, 77, 85, 92, 123, 133, 142, 156, 234, 236, 245, 257, 271, 275, 292, 293, 300, 301, 303, 318, 328, 336, 351], "ζ = 1/4*": [37, 39, 48, 57, 58, 66, 67, 71, 76, 82, 88, 128, 136, 143, 154, 240, 241, 247, 257, 266, 271, 286, 290, 293, 299, 309, 322, 329, 335, 346], "ζ = 1/2": [51, 54, 56, 58, 64, 64, 67, 70, 70, 71, 114, 121, 132, 142, 153, 244, 244, 251, 253, 261, 271, 284, 287, 292, 297, 311, 320, 330, 336, 342]}}, "density_of_states": {"bin_width_cm-1": 20, "percent_of_modes": [0, 1, 6, 16, 10, 3, 5, 9, 1, 0, 0, 0, 9, 7, 10, 11, 9, 3]}, "mean_frequency_cm-1": 194, "mean_frequency_by_element_cm-1": {"Cu": 110, "Zn": 143, "In": 125, "S": 265}, "debye_temperature_of_the_mean_frequency_K": 372, "widest_gap_cm-1": 71, "branch_groups": [{"branches": 15, "range_cm-1": [0, 163], "kinetic_energy_percent": {"Cu": 37, "In": 33, "Zn": 16, "S": 14}}, {"branches": 15, "range_cm-1": [234, 353], "kinetic_energy_percent": {"S": 86}}], "zero_point_energy_meV_per_atom": 36.0, "vibrational_free_energy_meV_per_atom": {"50 K": 35, "100 K": 31, "200 K": 12, "298 K": -16, "600 K": -147, "1000 K": -379}, "vibrational_entropy_J_per_K_mol_atoms": {"50 K": 4.3, "100 K": 11.6, "200 K": 23.8, "298 K": 32.5, "600 K": 49.1, "1000 K": 61.7}, "isochoric_heat_capacity_J_per_K_mol_atoms": {"50 K": 7.4, "100 K": 14.0, "200 K": 20.7, "298 K": 22.8, "600 K": 24.4, "1000 K": 24.7}, "isochoric_specific_heat_at_298_K_J_per_g_K": 0.392, "mean_on_site_force_constant_N_per_m": {"Cu": 57, "Zn": 102, "In": 157, "S": 144}, "rms_displacement_along_one_axis_at_298_K_Å": {"Cu": 0.131, "Zn": 0.111, "In": 0.103, "S": 0.099}, "rms_displacement_along_one_axis_at_0_K_Å": {"Cu": 0.055, "Zn": 0.049, "In": 0.041, "S": 0.051}, "rms_displacement_by_axis_at_298_K_Å": {"Cu": {"a": 0.13, "b": 0.126, "c": 0.136}, "Zn": {"a": 0.112, "b": 0.111, "c": 0.112}, "In": {"a": 0.103, "b": 0.102, "c": 0.106}, "S": {"a": 0.099, "b": 0.099, "c": 0.098}}}, "ground_state": {"method": "r²SCAN", "program": "dft", "energy_above_hull_meV_per_atom": 12, "magnetic_order": "none"}, "notes_on_the_results": {"notes": ["For the interpolation, each force constant, apart from the dipoles' part, which is summed by Ewald's method, is shared among its pair's periodic images, with weights that fall as the seventh power of their distance, and the shares are then adjusted to meet Born and Huang's conditions of rotational invariance and zero stress. That leaves the modes at the superlattice's own wavevectors as they were calculated.", "The optical frequencies at Γ are without the shift of the longitudinal modes, which takes none above the highest.", "The zone's boundary is listed only where a wave doubles the cell. The softest mode there has 46% of its kinetic energy on In, 24% on S, 19% on Cu and 10% on Zn, and moves the atoms mostly along b.", "The dispersion's lines are in the reciprocal axes of the conventional cell, and run from Γ up to the wave that doubles the primitive cell. A point with * is interpolated, which is least sure for the lowest branches, and can make a real mode imaginary, or an imaginary one real. At ζ = 0 the longitudinal modes have their shift for that direction. On a superlattice under 10 Å across, a low mode with * can be off by half or more, as one was in our test of HfVGe."]}, "run_times": {"this_property": ["r²SCAN single point, 168 runs: from 15 s (10 atoms, 288 k-points) to 1.7 min (20 atoms, 144 k-points) on 16 vCPUs, summing to 1.7 h.", "r²SCAN DFPT permittivity and Born charges with their ground state (10 atoms, 192 k-points, further k-points of its own for the field's response): 4.4 min on 4 vCPUs (Intel Xeon 6975P-C).", "phonopy, phonon spectrum and thermal properties from given force constants (10 atoms): 4 s on 4 vCPUs (AMD EPYC).", "phonopy, phonon spectrum and thermal properties from given force constants (10 atoms): 15 s on 1 vCPU (Intel Xeon).", "phonopy, phonon density of states from given force constants (10 atoms): 6 s on 1 vCPU (Intel Xeon).", "phonopy, phonon dispersion from given force constants (10 atoms): 1 s on 1 vCPU (Intel Xeon).", "Together these used 27 vCPU-hours."]}}